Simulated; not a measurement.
{"formula": "V3PdC", "space_group": "C2/m", "property": "electric field gradients and quadrupole couplings", "method": {"name": "r²SCAN", "program": "our DFT code", "known_error": "In our tests on 74 crystals, none a known magnet or with a U, 83 quadrupole couplings lay typically 10% from the measured ones, but small ones can be far off, and in four salts with nearly degenerate d orbitals Fe's Mössbauer splittings were mostly 1.6 to 3 times too large."}, "notes": ["The gradients are for atoms at rest. Vzz is the tensor's principal value of largest size. A coupling is the size of eQVzz/h, for the isotope's tabulated quadrupole moment Q (Stone, IAEA, INDC(NDS)-0833, 2021). A site's number counts its element's sites in the structure's order.", "The gradient at Pd is what is left of large parts that cancel. In our repeats of gradients over 0.3 × 10²¹ V/m² that passed our other checks, our DFT code's and VASP's sizes differed by over a quarter at 3 of 36 sites of Pd and 12 of 55 of Pt.", "The gradients are those of the magnetic state, whose order, uneven filling of the orbitals or slight distortion can give a site a gradient or an asymmetry that the structure's symmetry forbids. Where it makes a site's atoms differ, the largest is given. An NQR line leaves out the hyperfine field of that order, which would split it.", "The remaining notes are on the crystal's structure and ground state.", "r²SCAN can give a metal moments that are too large, or that the real one lacks, and can choose the wrong order."], "caution": "Some of these results are doubtful; see the notes after them.", "values": {"sites": {"V1": {"Vzz_1e21_V_per_m2": -3.59, "asymmetry": 0.84, "Vzz_axis": "towards a neighbouring C", "isotope": "51V", "quadrupole_coupling_size_MHz": 4.52, "highest_NQR_line_MHz": 0.895}, "V2": {"Vzz_1e21_V_per_m2": -4.16, "asymmetry": 0.44, "Vzz_axis": "along c (towards a neighbouring C)", "isotope": "51V", "quadrupole_coupling_size_MHz": 5.23, "highest_NQR_line_MHz": 1.1}, "V3": {"Vzz_1e21_V_per_m2": -6.68, "asymmetry": 0.62, "Vzz_axis": "along b (towards a neighbouring C)", "isotope": "51V", "quadrupole_coupling_size_MHz": 8.4, "highest_NQR_line_MHz": 1.73}, "Pd": {"Vzz_1e21_V_per_m2": 1.28, "asymmetry": 0.73, "isotope": "105Pd", "quadrupole_coupling_size_MHz": 20.5, "highest_NQR_line_MHz": 5.67}, "C": {"Vzz_1e21_V_per_m2": 0.38, "asymmetry": 0.64}}}, "structure": {"cell": {"a": 8.937, "b": 3.982, "c": 7.806, "beta": 117.48}, "sites": [["V", "4i", 0.1296, 0, 0.1904], ["V", "4i", 0.1359, 0, 0.6754], ["V", "4i", 0.3671, 0, 0.0616], ["Pd", "4i", 0.3765, 0, 0.5622], ["C", "4i", 0.1166, 0, 0.9222]], "relaxed_in": "r²SCAN", "starting_structure": "a calculated one from the Alexandria database"}, "ground_state": {"method": "r²SCAN", "program": "our DFT code", "energy_above_hull_meV_per_atom": 108, "magnetic_order": "antiferromagnetic"}, "notes_on_the_results": {"notes": ["By Löwdin's projections, V1's d orbitals hold 3.86 electrons, and dxy + dx²−y² − (dxz + dyz)/2 − dz² is −0.04, with z along the axis of Vzz; V2's d orbitals hold 3.85 electrons, and dxy + dx²−y² − (dxz + dyz)/2 − dz² is −0.02, with z along the axis of Vzz; V3's d orbitals hold 3.88 electrons, and dxy + dx²−y² − (dxz + dyz)/2 − dz² is +0.01, with z along the axis of Vzz. These counts move charge from anions to cations, so they compare only between sites with like neighbours, and to about 0.03 electron. A positive imbalance makes Vzz more positive, but uneven p orbitals, which aren't counted, often outweigh it.", "At Pd and C, a coarser mesh of k-points may change the gradient by up to a quarter, or by 0.04 × 10²¹ V/m² where it is small.", "Where the asymmetry is near 1, Vzz's sign and axis say little."]}, "run_times": {"this_property": ["Our DFT code, r²SCAN single point with electric field gradients, 2 runs (20 atoms, spin-polarised): 2.0 min (384 k-points) and 2.4 min (756 k-points) on 16 vCPUs.", "Our DFT code, r²SCAN single point (20 atoms, 400 k-points, spin-polarised): 1.8 min on 16 vCPUs (Intel Xeon).", "Together these used 99 vCPU-minutes."]}}